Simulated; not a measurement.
{"formula": "TaVMn", "space_group": "Cmcm", "property": "vacancy", "of": {"defect": "Mn vacancy", "charge": 0}, "method": {"name": "r²SCAN supercell, relaxed in a fixed cell", "program": "dft", "known_error": "In 25 pure metals the vacancy's energy was 0.3 eV from the measured one on average and up to 1.1 eV off; no alloy or metallic compound was checked, and of magnetic compounds only two oxides, whose O vacancies were 0.3 and 0.9 eV too high."}, "notes": ["It is in a supercell of 60 atoms that repeats every 10.0 Å.", "In the compound the chemical potential of Mn is at most its element's, and wherever it is lower, the vacancy costs less by as much.", "The values leave out spin–orbit coupling."], "values": {"formation_energy_with_its_atom_put_in_its_element_eV": 2.16, "the_same_with_no_atom_moved_eV": 2.43, "element_as": "antiferromagnetic δ-Mn (space group Im-3m, lower in r²SCAN than its usual form)", "change_of_net_moment_muB": 0.0}, "structure": {"cell": {"a": 3.013, "b": 13.038, "c": 4.228}, "sites": [["Ta", "4c", 0, 0.0824, 0.25], ["V", "4c", 0, 0.7586, 0.25], ["Mn", "4c", 0, 0.4139, 0.25]], "relaxed_in": "r²SCAN", "starting_structure": "a calculated one from the Alexandria database"}, "ground_state": {"method": "r²SCAN", "program": "dft", "energy_above_hull_meV_per_atom": 84, "magnetic_order": "none"}, "notes_on_the_results": {"notes": ["Relaxing moves the nearest atoms: 2 V by 0.03 Å inwards; 6 Ta by 0.07 Å inwards; 2 Mn by 0.02 Å outwards.", "A learned potential (PET-OMat) gave DFT its first guess, and found no other low minimum by pushing the atoms around this vacancy.", "The remaining notes are on the crystal's structure and ground state.", "Another structure of this formula, one from Alexandria in space group Imma, lies 78 meV per atom below the crystal."]}, "run_times": {"this_property": ["The learned potential PET-OMat, relaxations of a supercell with a vacancy (59 atoms, 1 defect position): 27 s on 16 vCPUs (AMD EPYC).", "r²SCAN relaxation in a fixed cell, 2 runs (24 k-points, 4 steps): 83 s (59 atoms) and 2.1 min (60 atoms) on 16 vCPUs (Intel Xeon).", "r²SCAN single point, 4 runs (59 atoms): from 30 s (24 k-points) to 5.4 min (24 k-points, spin-polarised) on 16 vCPUs, summing to 12 min.", "r²SCAN single point, 2 runs (6 atoms): 12 s (240 k-points) and 34 s (1,800 k-points) on 4 vCPUs (Intel Xeon).", "Together these used 4.3 vCPU-hours.", "Its runs, timed or not, include those on the perfect crystal, but not any shared ones behind its element's energy."]}}